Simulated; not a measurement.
{"guest": "B", "face": "PtSi(011)", "about": "B in place of Pt, from the face inwards. That bears on whether it gathers at the face of a growing film of PtSi, or is buried in it. The face was cut from the crystal with a = 5.66, b = 3.63, c = 5.97 Å, with Si outermost.", "method": "Plane-wave PAW DFT in VASP 6.6.1, with its usual datasets at 450 eV. rev-vdW-DF2 made the structures, from the proposals of the learned potential PET-MAD. RPBE, BEEF-vdW and r²SCAN+rVV10 are single points on those, with all lengths scaled to each one's own lattice. The face is an ideal one, in a small cell with no other defect, and energies are electronic unless they say otherwise. The slab is Pt32Si32, 11.3 Å thick with its lowest 20 atoms held, in a cell of 0.79 nm² by 24.9 Å. Its k-mesh is 3×3 for structures and 4×4 shifted for energies, which are extrapolated from a Gaussian smearing of 0.2 eV, and have a dipole correction. The slab's runs have no spin, and each state was tested for a magnet from one start in rev-vdW-DF2. As the clean slab relaxed, an atom moved by 0.34 Å from the ideal cut. Against rev-vdW-DF2's, lengths are +0.7% in RPBE, +0.5% in BEEF-vdW, -0.5% in r²SCAN+rVV10. The guest is counted from BH3 less 3/2 H2, in the gas, and the atom that it replaces from solid Pt, which needn't be in equilibrium with this compound.", "search": "One Pt atom was replaced in each of 2 of its planes. At each site, PET-MAD relaxed 32 starts up to 1.5 Å off the site, and DFT the lowest one or two that stayed within 2.4 Å of it and left the other atoms on theirs. Any structure in which whole planes of the film had slid was set aside, even if lower, since these values are for the unfaulted film. The guest may be lower between the atoms, on top of the face, or where a neighbour has filled the site, none of which is sought here, and nor is any barrier.", "known_errors": ["Our check against measurements, mostly quoted ones, had only lone atoms in pure metals, with no halogen and only two on a lattice site. It added the interstitials' zero-point energies. For the deepest H's energy against the enthalpy of solution in the bulk, in 14 cases (H), rev-vdW-DF2 was off by a mean 0.11 eV (24% of their mean size), and by 21% in the changes between them, which met our mark. The first figure is 42% in RPBE, 52% in BEEF-vdW and 23% in r²SCAN+rVV10. For the face's state against the deepest, beside the enthalpy of segregation, in 15 cases (C, S, Si and H), rev-vdW-DF2 was off by a mean 0.29 eV (23% of their mean size), and by 56% in the changes between them, which missed our mark. The first figure is 25% in RPBE, 25% in BEEF-vdW and 30% in r²SCAN+rVV10. Those on a lattice site were off by 0.70 eV (50%) and 0.75 eV (79%), against measurements that we had marked beforehand as weak.", "In random samples, the differences between a case's states and tops moved by a mean 0.01 eV (1% of their mean size) and at most 0.10 eV, in 174 cases, with two more k-points each way in rev-vdW-DF2. Lone atoms' formation energies then moved by a mean 0.01 eV (1% of their mean size) and at most 0.14 eV, in 171 cases. The Bader charges' grid wasn't tested.", "Our DFT code, a second code with its own datasets, differed on the energies between states and tops by a mean 0.02 eV (1% of their mean size) and at most 0.14 eV, in 122 cases, and in r²SCAN+rVV10 by a mean 0.02 eV (1% of their mean size) and at most 0.15 eV, in 122 cases. It didn't repeat the formation energies.", "On lattice sites, a larger slab moved those differences in rev-vdW-DF2 by a mean 0.11 eV (13% of their mean size) and at most 0.53 eV, in 18 cases, and the formation energies by a mean 0.09 eV (5% of their mean size) and at most 0.59 eV, in 20 cases.", "Between the atoms, a larger slab moved those differences in rev-vdW-DF2 by a mean 0.08 eV (4% of their mean size) and at most 0.37 eV, in 9 cases, and the formation energies by a mean 0.05 eV (4% of their mean size) and at most 0.20 eV, in 9 cases.", "With three times the starts, on the same potential, 1 of 119 states and 1 of 15 tops were new or over 0.05 eV lower."], "sites": [{"site_under_the_outermost_atoms_Å": 1.0, "the_guest_lies": "in the site", "formation_energy_eV": {"rev-vdW-DF2": 1.29, "RPBE": 1.55, "BEEF-vdW": 1.43, "r²SCAN+rVV10": 1.51, "range": "0.26 eV, 18% of their mean size", "signs": "agree"}, "energy_over_that_at_4.0_Å_eV": {"rev-vdW-DF2": -0.12, "RPBE": -0.11, "BEEF-vdW": -0.12, "r²SCAN+rVV10": -0.12, "range": "0.01 eV, 9% of their mean size", "signs": "agree"}, "in_rev-vdW-DF2": {"move_off_the_site_Å": 0.78, "height_over_the_clean_face's_outermost_atoms_Å": -0.99, "nearest_neighbours_Å": {"Si": [1.98, 1.99, 2.15, 2.36], "Pt": [2.2]}, "bader_charge_e": -1.29, "largest_move_of_a_film_atom_Å": 1.26, "it_and_its_neighbours_Å": "B 0.00 0.00 -0.99; Si -1.90 -0.21 -0.50; Si 1.58 -0.67 -2.00; Si 0.19 -2.00 -0.23; Pt 1.33 1.74 -1.17; Si -1.04 -0.99 -2.85"}}, {"site_under_the_outermost_atoms_Å": 4.0, "the_guest_lies": "beside or over the vacancy, rather than in it", "formation_energy_eV": {"rev-vdW-DF2": 1.41, "RPBE": 1.65, "BEEF-vdW": 1.56, "r²SCAN+rVV10": 1.62, "range": "0.24 eV, 15% of their mean size", "signs": "agree"}, "in_rev-vdW-DF2": {"move_off_the_site_Å": 0.9, "height_over_the_clean_face's_outermost_atoms_Å": -4.12, "nearest_neighbours_Å": {"Si": [2.0, 2.0, 2.02, 2.19], "Pt": [2.23]}, "bader_charge_e": -1.48, "largest_move_of_a_film_atom_Å": 0.68, "it_and_its_neighbours_Å": "B 0.00 0.00 -4.12; Si 1.45 -0.81 -3.01; Si -1.10 1.30 -3.08; Si -0.02 0.34 -6.12; Si 0.03 -2.05 -4.89; Pt 1.52 1.63 -4.24"}}], "doubts": ["Some of these results are doubtful; see the notes after them."], "notes_on_the_results": {"doubts": ["The state at 1.0 Å has one of the film's atoms 1.3 Å off its site, so its energy includes that rearrangement."]}, "run_times": ["rev-vdW-DF2 single points on a crystal at several volumes in VASP, 2 runs (1 to 8 atoms): 353 to 790 s each on 16 vCPUs (AMD EPYC, Intel Xeon).", "RPBE single points on a crystal at several volumes in VASP, 2 runs (1 to 8 atoms): 21 to 208 s each on 16 vCPUs (AMD EPYC).", "BEEF-vdW single points on a crystal at several volumes in VASP, 2 runs (1 to 8 atoms): 467 to 862 s each on 16 vCPUs (AMD EPYC).", "r²SCAN+rVV10 single points on a crystal at several volumes in VASP, 2 runs (1 to 8 atoms): 132 to 845 s each on 16 vCPUs (AMD EPYC).", "a search with the learned potential PET-MAD, 3 runs (64 atoms): 65 to 93 s each on 16 vCPUs (AMD EPYC).", "rev-vdW-DF2 relaxation of a slab in VASP, with the learned potential PET-MAD choosing the steps, 6 runs (64 atoms): 606 to 1,075 s each on 16 vCPUs (AMD EPYC).", "rev-vdW-DF2 single point on a slab in VASP, with Bader's charges by critic2, 3 runs (64 atoms): 338 to 483 s each on 16 vCPUs (AMD EPYC, Intel Xeon).", "RPBE, BEEF-vdW and r²SCAN+rVV10 single points on a slab in VASP, 3 runs (64 atoms): 1,931 to 2,411 s each on 16 vCPUs (AMD EPYC, Intel Xeon).", "rev-vdW-DF2 test for spin in VASP, 3 runs (64 atoms): 1,245 to 1,680 s each on 16 vCPUs (AMD EPYC, Intel Xeon).", "rev-vdW-DF2 relaxation of a molecule, and its single points in four functionals, in VASP, 2 runs (2 to 4 atoms): 132 to 462 s each on 16 vCPUs (AMD EPYC)."]}